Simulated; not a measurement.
{"formula": "V2O2F3", "space_group": "P-1", "property": "phonon spectrum", "method": {"name": "harmonic phonons by finite displacements in r²SCAN+U", "program": "The DFT code for the forces and phonopy 4.13 for the interpolation, with our own scripts for the force constants and sums", "known_error": "In our tests of r²SCAN on magnetic insulators, mostly with a U, the highest optical frequency at Γ, without any longitudinal shift, was typically 1% from the measured one and at worst 35% (17 crystals), and the entropy, which lacks the spins' part, up to 22% too low (4)."}, "notes": ["The force constants are from frozen waves at 8 distinct wavevectors, on a superlattice that is at least 9 Å across.", "Its magnetic state has less symmetry than its space group, as has any distortion that comes with it, which can split modes, and where it makes two kinds of one named point, the softer is listed.", "The LO–TO splitting is from Born charges and ε∞ found by perturbation theory with PBEsol+U, on the crystal as relaxed in PBEsol+U, with a U of 2.4 eV on V, so the longitudinal modes and the highest frequency are less sure than the rest.", "The optical frequencies at Γ are without the shift of the longitudinal modes.", "The sums over the modes are given whether or not the crystal survives to each temperature, and leave out anharmonicity, thermal expansion and the spins' part.", "An instability between the calculated wavevectors could be missed, as could a weak one to a uniform strain.", "The Debye temperature is that of a Debye spectrum with the same mean frequency, and can lie far from the usual one, which rests on the sound waves.", "The dispersion's lines are in the reciprocal axes of the conventional cell, and run from Γ up to the wave that doubles the primitive cell. A point with * is interpolated, which is least sure for the lowest branches, and can make a real mode imaginary. At ζ = 0 the longitudinal modes have their shift for that direction. On a superlattice under 10 Å across, a low mode with * can be off by half or more, as one was in our test of HfVGe. Here the interpolation may well make the lowest modes too soft.", "Wavevectors q are in the reciprocal axes of the conventional cell.", "The remaining notes are on the crystal's structure and ground state.", "In our tests on five chlorides and bromides, the gap in r²SCAN with a U was up to 1.5 eV too narrow. We have tested no fluoride, whose gap may be several eV too narrow.", "r²SCAN+U can choose the wrong magnetic order, or give one to a crystal that really has none.", "With a U, an order of the d orbitals can distort a crystal far more than it really does."], "caution": "Some of these results are doubtful; see the notes after them.", "values": {"has_imaginary_modes": false, "highest_frequency_cm-1": 755, "optical_frequencies_at_gamma_cm-1": [137, 151, 180, 188, 193, 198, 208, 212, 214, 221, 237, 252, 252, 287, 288, 293, 316, 334, 355, 369, 373, 380, 394, 406, 417, 424, 433, 461, 462, 469, 478, 483, 486, 527, 535, 580, 623, 655, 719], "highest_longitudinal_frequency_at_gamma_cm-1": 723, "frequencies_at_zone_boundary_cm-1": {"q = (0, 0, 1/2)": [63, 64, 128, 139, 147, 153, 162, 186, 189, 215, 220, 226, 233, 235, 251, 272, 275, 289, 314, 322, 333, 337, 355, 361, 380, 390, 409, 421, 434, 435, 455, 458, 468, 475, 498, 510, 541, 583, 601, 631, 661, 726], "q = (1/2, 1/2, 1/2)": [85, 134, 143, 148, 157, 173, 185, 188, 193, 207, 217, 228, 232, 237, 240, 254, 258, 283, 297, 313, 347, 355, 369, 375, 378, 381, 384, 413, 442, 446, 454, 465, 474, 478, 489, 504, 527, 546, 605, 664, 675, 745], "q = (1/2, 1/2, 0)": [99, 109, 135, 148, 170, 186, 188, 191, 196, 204, 209, 226, 227, 235, 242, 256, 262, 276, 302, 314, 329, 335, 368, 370, 390, 392, 407, 419, 430, 442, 458, 459, 474, 482, 492, 497, 524, 555, 597, 662, 663, 750], "q = (0, 1/2, 0)": [110, 112, 137, 145, 167, 173, 187, 195, 197, 212, 213, 218, 222, 252, 282, 287, 297, 306, 320, 330, 330, 343, 348, 376, 380, 380, 396, 412, 426, 429, 442, 449, 470, 484, 484, 506, 514, 552, 625, 639, 726, 734], "q = (1/2, 0, 0)": [121, 138, 151, 152, 161, 168, 174, 177, 191, 203, 221, 229, 233, 234, 263, 274, 291, 304, 304, 329, 338, 338, 340, 360, 378, 388, 392, 406, 407, 449, 455, 456, 462, 480, 485, 490, 530, 555, 593, 608, 687, 751], "q = (1/2, 0, 1/2)": [125, 128, 140, 151, 157, 159, 184, 189, 199, 207, 216, 225, 235, 250, 271, 272, 287, 308, 322, 328, 332, 341, 350, 350, 365, 378, 390, 397, 414, 436, 439, 452, 459, 474, 492, 523, 545, 550, 592, 625, 697, 739], "q = (0, 1/2, 1/2)": [133, 133, 152, 152, 174, 182, 185, 192, 196, 211, 216, 220, 243, 250, 268, 274, 282, 290, 293, 323, 329, 337, 356, 360, 365, 384, 390, 412, 421, 423, 449, 454, 475, 478, 486, 508, 533, 563, 614, 639, 707, 751]}, "dispersion_cm-1": {"(ζ, 0, 0)": {"ζ = 0": [0, 0, 0, 137, 151, 180, 188, 197, 198, 208, 214, 216, 224, 237, 252, 261, 287, 291, 297, 316, 337, 355, 369, 375, 380, 394, 406, 417, 426, 433, 461, 462, 477, 478, 486, 500, 527, 573, 605, 623, 717, 719], "ζ = 1/4*": [79, 91, 109, 147, 149, 172, 180, 193, 196, 201, 218, 224, 232, 238, 251, 271, 280, 295, 312, 327, 334, 338, 356, 376, 381, 386, 404, 411, 424, 431, 447, 463, 467, 484, 491, 499, 527, 567, 595, 614, 690, 747], "ζ = 1/2": [121, 138, 151, 152, 161, 168, 174, 177, 191, 203, 221, 229, 233, 234, 263, 274, 291, 304, 304, 329, 338, 338, 340, 360, 378, 388, 392, 406, 407, 449, 455, 456, 462, 480, 485, 490, 530, 555, 593, 608, 687, 751]}, "(0, ζ, 0)": {"ζ = 0": [0, 0, 0, 137, 151, 180, 188, 193, 198, 208, 214, 219, 222, 237, 252, 252, 287, 292, 296, 316, 355, 361, 369, 373, 382, 394, 406, 417, 424, 433, 461, 463, 478, 480, 486, 494, 527, 568, 623, 640, 699, 719], "ζ = 1/4*": [49, 82, 104, 154, 161, 166, 189, 190, 202, 206, 209, 218, 230, 247, 257, 267, 283, 295, 311, 340, 344, 352, 360, 372, 387, 391, 397, 408, 415, 437, 452, 462, 469, 479, 486, 504, 522, 560, 630, 635, 713, 726], "ζ = 1/2": [110, 112, 137, 145, 167, 173, 187, 195, 197, 212, 213, 218, 222, 252, 282, 287, 297, 306, 320, 330, 330, 343, 348, 376, 380, 380, 396, 412, 426, 429, 442, 449, 470, 484, 484, 506, 514, 552, 625, 639, 726, 734]}, "(0, 0, ζ)": {"ζ = 0": [0, 0, 0, 137, 157, 180, 188, 193, 198, 208, 212, 214, 222, 237, 252, 252, 287, 288, 300, 316, 334, 355, 369, 375, 384, 394, 406, 417, 433, 434, 461, 462, 474, 478, 486, 527, 533, 559, 611, 623, 679, 719], "ζ = 1/4*": [40, 42, 101, 136, 149, 166, 168, 188, 195, 210, 219, 221, 226, 242, 246, 258, 282, 301, 309, 313, 336, 342, 361, 373, 382, 390, 406, 418, 430, 446, 448, 466, 469, 476, 492, 515, 538, 573, 606, 626, 670, 723], "ζ = 1/2": [63, 64, 128, 139, 147, 153, 162, 186, 189, 215, 220, 226, 233, 235, 251, 272, 275, 289, 314, 322, 333, 337, 355, 361, 380, 390, 409, 421, 434, 435, 455, 458, 468, 475, 498, 510, 541, 583, 601, 631, 661, 726]}}, "density_of_states": {"bin_width_cm-1": 40, "percent_of_modes": [0, 1, 2, 7, 11, 10, 8, 7, 8, 9, 8, 10, 6, 4, 2, 3, 2, 2, 2]}, "mean_frequency_cm-1": 349, "mean_frequency_by_element_cm-1": {"V": 313, "O": 448, "F": 308}, "debye_temperature_of_the_mean_frequency_K": 670, "widest_gap_cm-1": 0, "zero_point_energy_meV_per_atom": 65.0, "vibrational_free_energy_meV_per_atom": {"50 K": 65, "100 K": 64, "200 K": 56, "298 K": 42, "600 K": -41, "1000 K": -206}, "vibrational_entropy_J_per_K_mol_atoms": {"50 K": 0.6, "100 K": 3.4, "200 K": 11.1, "298 K": 18.0, "600 K": 33.2, "1000 K": 45.4}, "isochoric_heat_capacity_J_per_K_mol_atoms": {"50 K": 1.7, "100 K": 6.9, "200 K": 15.3, "298 K": 19.4, "600 K": 23.3, "1000 K": 24.3}, "isochoric_specific_heat_at_298_K_J_per_g_K": 0.712, "mean_on_site_force_constant_N_per_m": {"V": 361, "O": 216, "F": 125}, "rms_displacement_along_one_axis_at_298_K_Å": null, "rms_displacement_along_one_axis_at_0_K_Å": null, "rms_displacement_by_axis_at_298_K_Å": null}, "structure": {"cell": {"a": 4.674, "b": 5.355, "c": 6.579, "alpha": 102.29, "beta": 109.56, "gamma": 90.17}, "sites": [["V", "2i", 0.0643, 0.2159, 0.1902], ["V", "2i", 0.3929, 0.2809, 0.7957], ["O", "2i", 0.1298, 0.1216, 0.9091], ["O", "2i", 0.2635, 0.6239, 0.9031], ["F", "2i", 0.0907, 0.241, 0.4927], ["F", "2i", 0.3359, 0.5304, 0.2997], ["F", "2i", 0.4531, 0.0405, 0.2932]], "relaxed_in": "r²SCAN+U (U = 1 eV on V)", "starting_structure": "a guess, made by putting other elements into another crystal's structure, and relaxing or resizing it with learned potentials"}, "ground_state": {"method": "r²SCAN+U", "program": "dft", "energy_above_hull_meV_per_atom": 8, "magnetic_order": "ferromagnetic"}, "notes_on_the_results": {"notes": ["No mode is imaginary at the wavevectors that were calculated. Between them the interpolation dips to 27i cm⁻¹ in a few modes, which is probably its own error. Calculated directly at q = (1/6, 1/6, 0), where it gave 24i, the lowest mode is 54 cm⁻¹.", "The zone's boundary is listed only where a wave doubles the cell. The softest mode there has 60% of its kinetic energy on V, 21% on F and 19% on O, and moves the atoms mostly along b.", "The spectrum has no gap wider than 6 cm⁻¹.", "The displacements are unsettled and may be far off, and the sums at 50 to 200 K are less sure than the rest, since they rest on the longest waves, which the interpolation makes too soft.", "The forces are those of its calculated ferromagnetic order at 0 K.", "Its d or f orbitals are ordered, and how its modes split depends on which of their states the search found.", "The remaining notes are on the crystal's structure and ground state.", "The crystal's relaxation began in space group C2/c with 14 atoms in the primitive cell, and didn't keep that symmetry."]}, "run_times": {"this_property": ["r²SCAN+U single point, 422 runs (spin-polarised): from 50 s (14 atoms, 384 k-points) to 22 min (84 atoms, 72 k-points) on 16 vCPUs, summing to 23 h.", "PBEsol+U single point, 4 runs (14 atoms, spin-polarised): from 12 s (36 k-points, light settings) to 30 s (72 k-points) on 4 vCPUs (AMD EPYC), summing to 78 s.", "PBEsol+U single point (14 atoms, 288 k-points, spin-polarised): 28 s on 16 vCPUs (AMD EPYC).", "PBEsol+U search for the lowest filling of the orbitals, 2 runs (14 atoms, spin-polarised, light settings): 18 s (16 k-points) and 69 s (18 k-points) on 4 vCPUs (AMD EPYC).", "PBEsol+U relaxation, 2 runs (14 atoms, spin-polarised): 40 s (280 k-points, 2 steps) and 51 s (120 k-points, 10 steps) on 16 vCPUs (AMD EPYC).", "PBEsol+U single point with band energies, 3 runs (14 atoms, 280 k-points, spin-polarised): from 27 s (bands at 75 k-points) to 46 s (bands at 437 k-points) on 16 vCPUs (AMD EPYC), summing to 1.7 min.", "PBEsol+U DFPT permittivity and Born charges with their ground state (14 atoms, 280 k-points, further k-points of its own for the field's response, spin-polarised): 6.1 min on 16 vCPUs (AMD EPYC).", "phonopy, phonon spectrum and thermal properties from given force constants (14 atoms): 8 s on 4 vCPUs (AMD EPYC).", "phonopy, phonon density of states from given force constants (14 atoms): 4 s on 4 vCPUs (AMD EPYC).", "phonopy, phonon dispersion from given force constants (14 atoms): 2 s on 4 vCPUs (AMD EPYC).", "Together these used 377 vCPU-hours."]}}